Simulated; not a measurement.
{"formula": "MgHgSn2P4", "space_group": "I-4", "property": "refractive index and optical absorption", "method": {"name": "r²SCAN+rVV10 by independent particles, moved to HSE06's gap, without excitons, local fields, phonons or spin–orbit coupling", "program": "dft", "known_error": "In our tests on 54 crystals with direct gaps over 1.2 eV, it missed the refractive index measured below the gap by 3% on average, while Abbe numbers were about a quarter too high, and absorption near the edge was often only half the measured."}, "notes": ["The onsets share the error of HSE06's gap. In our tests on 150 semiconductors to which it gave 1 to 4 eV, HSE06 missed the measured gap by 0.3 eV on average, and was up to about 1 eV too narrow in ionic ones.", "The remaining notes are on the crystal's structure and ground state.", "Without spin–orbit coupling, a narrow gap in r²SCAN+rVV10 of a compound of Sb, Te, Hg or Tl can be too wide as well as too narrow."], "caution": "Some of these results are doubtful; see the notes after them.", "structure": {"cell": {"a": 5.889, "c": 11.505}, "sites": [["Mg", "2a", 0, 0, 0], ["Hg", "2c", 0, 0.5, 0.25], ["Sn", "2b", 0, 0, 0.5], ["Sn", "2d", 0, 0.5, 0.75], ["P", "8g", 0.2457, 0.2527, 0.6237]], "relaxed_in": "r²SCAN+rVV10", "starting_structure": "a calculated one from the Open Quantum Materials Database"}, "values": {"refractive_index_at_long_wavelengths": 3.17, "electronic_permittivity": 10.0, "refractive_index_at_589_nm": 3.75, "refractive_index_at_589_nm_by_polarisation": {"across c": 3.75, "along c": 3.76}, "birefringence_at_long_wavelengths": 0.01, "birefringence_at_589_nm": 0.004, "abbe_number": null, "onset_of_direct_absorption_at_1_per_μm_eV": 1.4, "onset_above_band_gap_eV": 0.05, "onset_of_direct_absorption_at_10_per_μm_eV": 2.35, "direct_absorption_at_589_nm_per_μm": 6.1, "efficiency_of_an_ideal_solar_cell_0.5_μm_thick_by_direct_absorption_percent": 31.1}, "ground_state": {"method": "r²SCAN+rVV10", "program": "dft", "energy_above_hull_meV_per_atom": 43, "magnetic_order": "none"}, "notes_on_the_results": {"notes": ["Every transition is moved up by 0.37 eV, which makes the least direct gap 1.35 eV, as in HSE06. That is also its band gap.", "The transition across r²SCAN+rVV10's least direct gap, at Γ, is allowed: its Kane energy 2|p|²/m is 10.87 eV, as a mean over polarisations (11 across c and 10 along c). That is summed over the 3 transitions within about 0.03 eV of the lowest.", "The polarisations' onsets lie close together: their spread, from where one reaches 1 per μm to where all do, is 0.02 eV.", "Up to 8 eV, the mean ε₂, smoothed, has peaks of 12 at 2.8 eV and 14 at 4.4 eV.", "Light of 589 nm lies above the direct gap, so the index there is the real part of a complex one, which we haven't tested and which can change fast with the wavelength. The mean index rises by 0.7587 from 656 to 486 nm, for an Abbe number of 3.6, which doesn't count, since the crystal absorbs at or near those wavelengths.", "Sunlight (AM1.5G) offers 34.7 mA/cm² above the band gap of 1.35 eV, of which a film 500 nm thick on a mirror, with no reflection at its front, absorbs 32.1. With only the radiative loss of a perfect absorber with that gap, a film's efficiency would be 31.1%."]}, "run_times": {"this_property": ["HSE06 single point with band energies (8 atoms, 75 k-points, bands at 1 k-point): 18 s on 16 vCPUs (AMD EPYC).", "r²SCAN+rVV10 single point with independent-particle optics, 2 runs (8 atoms, 200 k-points): 23 s (1 k-point for the optics, 13 empty bands) and 3.1 min (37 empty bands) on 4 vCPUs (AMD EPYC).", "Together these used 19 vCPU-minutes."]}}